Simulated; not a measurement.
{"material": "amorphous Zn₅₂Sn₄₈ oxide", "family": "amorphous oxide semiconductors", "design": {"base": "Zn", "second": "Sn", "second_percent": 48, "third": null, "third_percent": 0, "fourth": null, "fourth_percent": 0}, "nominal_atomic_percent": {"O": 59.68, "Sn": 19.35, "Zn": 20.97}, "method": "One cell of this glass, which learned potentials quenched from the melt and DFT then relaxed. One cell's values scatter about the glass's. Springs kept the hot anions from pairing. So fast a quench leaves more disorder than a real glass has, and the composition may really crystallise or unmix. VASP then calculated the cells in r²SCAN+rVV10 at one k-point, without spin. A cell counts as relaxed if no force is over 0.15 eV/Å. A learned potential proposes how the ions follow a strain or a field, and directions in which it slides are pinned. That can leave one cell's modulus a fifth too high. The moduli are Voigt's averages, an upper bound. Neighbours are counted within 1.32 times the cation's usual distance to its three nearest anions, and their means are over the cations. The mean bond length averages each kind of bond's median. The formation energy is from the elements' crystals and molecules, whose runs had their own cutoff and k-meshes, with no correction. The electrons' responses are plain r²SCAN's. ε∞ is from our DFT code, by perturbation theory on a 3×3×3 mesh, with the cells as VASP had relaxed them. The ions' part of κ is VASP's, with Born charges from a finite field at one k-point. The spectrum is VASP's, of independent electrons on a 3×3×3 mesh, with the empty bands raised by HSE06's shift. Tauc's line is fitted where α is 30,000 to 200,000 per cm, and no gap is given where it ends well below the cells' lowest transitions. The index is at 633 nm, from our DFT code's ε∞, with that spectrum's dispersion.", "check_against_measurements": {"summary": "Against measurements on dense films and bulk glasses of oxides and oxynitrides, this method's mean error, and its root-mean-square error in a change, were: density 1% low and 5% (45 cases); Young's modulus 18% low and 21% (29 cases); index 1% high and 3% (34 cases); dielectric constant κ 3% low and 37% (76 cases); Tauc gap 13% low and 23% (31 cases, and 1 with no value). Over amorphous materials of all sorts, they were 1% high and 2% for 50 bond lengths, and 1% high and 13% for 53 coordination numbers. No formation energy or thermal conductivity was compared. Those cases had ε∞ from VASP's finite field at one k-point, so the index and κ with our DFT code's ε∞ haven't been compared with measurements.", "properties": {"density": {"bar": "met", "least_change_taken_as_resolved": "12%"}, "Young's modulus": {"bar": "missed, with an error in a change of 21% (23% among films), against a bar of 11% and 64% for predicting no change", "least_change_taken_as_resolved": "26%"}, "refractive index": {"bar": "missed, with an error in a change of 4.1% among films, against a bar of 3.5% and 19% for predicting no change", "least_change_taken_as_resolved": "7%"}, "dielectric constant κ": {"bar": "missed, with an error in a change of 37% (45% among films), against a bar of 15% and 90% for predicting no change", "least_change_taken_as_resolved": "57%"}, "mean bond length": {"bar": "missed, with an error in a change of 2.7% among films, against a bar of 2% and 22% for predicting no change", "least_change_taken_as_resolved": "4%"}, "mean coordination number": {"bar": "missed, with an error in a change of 13% (15% among films), against a bar of 10% and 69% for predicting no change", "least_change_taken_as_resolved": "17%"}}}, "atoms_in_the_cell": {"O": 61, "Sn": 20, "Zn": 21}, "density_g_per_cm3": 6.196, "youngs_modulus_gpa": 125.612, "mean_coordination": 5.098, "mean_bond_length_angstrom": 2.042, "formation_energy_ev_per_atom": -1.69, "static_dielectric_constant": 13.652, "refractive_index": 2.11, "bulk_modulus_gpa": 119.43, "shear_modulus_gpa": 47.411, "electronic_dielectric_constant": 4.226, "hse06_gap_between_levels_at_gamma_ev": 2.365, "failures": [], "structure_from_the_learned_potential": {"cubic_cell_side_angstrom": 10.836, "positions_angstrom": {"O": [[9.969, 8.187, 8.669], [2.87, 7.099, 8.305], [1.983, 9.955, 9.138], [10.52, 2.361, 6.736], [3.656, 5.46, 2.996], [1.028, 3.37, 10.386], [6.052, 7.272, 4.312], [6.205, 4.352, 1.587], [7.917, 6.847, 9.62], [5.35, 9.272, 5.953], [7.506, 2.513, 3.557], [2.201, 1.217, 5.915], [4.671, 1.288, 9.979], [0.121, 9.421, 5.655], [8.372, 9.137, 4.341], [9.559, 10.132, 10.619], [2.102, 1.86, 8.589], [6.561, 4.612, 4.939], [6.078, 6.883, 1.107], [0.476, 4.782, 8.12], [1.995, 2.957, 3.301], [3.559, 4.232, 7.98], [6.064, 4.261, 9.89], [3.868, 9.357, 0.67], [6.201, 0.502, 4.692], [0.419, 9.567, 2.897], [10.763, 6.167, 10.447], [8.931, 7.822, 1.752], [7.278, 1.575, 0.699], [0.697, 5.231, 1.905], [8.951, 4.388, 9.833], [4.61, 8.926, 8.756], [7.885, 8.162, 6.693], [5.151, 1.674, 2.132], [0.578, 6.603, 4.043], [7.218, 0.036, 7.714], [6.356, 9.546, 2.382], [1.955, 4.285, 5.625], [4.333, 0.629, 7.33], [3.33, 0.109, 3.511], [10.312, 3.924, 4.352], [6.812, 2.867, 7.196], [8.84, 0.215, 2.557], [10.057, 2.505, 1.342], [8.726, 5.057, 1.631], [3.212, 6.757, 5.704], [8.906, 5.684, 6.878], [0.622, 6.928, 6.569], [1.908, 0.563, 1.045], [6.703, 9.788, 10.18], [8.768, 0.489, 5.719], [2.807, 8.251, 3.421], [3.23, 6.484, 0.081], [9.548, 1.688, 9.085], [1.407, 8.529, 0.485], [3.82, 3.672, 0.534], [8.433, 6.31, 4.071], [2.825, 9.325, 6.197], [4.433, 2.328, 5.152], [0.041, 1.342, 3.832], [5.679, 6.306, 7.163]], "Sn": [[2.094, 5.578, 7.138], [10.365, 4.342, 0.513], [3.034, 8.331, 9.968], [7.283, 9.94, 5.906], [4.316, 7.887, 7.027], [6.877, 0.686, 2.571], [1.543, 8.075, 5.038], [4.088, 0.061, 5.35], [7.43, 7.939, 3.032], [9.679, 6.082, 8.759], [2.373, 9.74, 2.109], [0.886, 2.623, 5.136], [0.273, 2.769, 8.576], [6.408, 2.628, 5.28], [4.497, 5.472, 1.249], [7.238, 6.357, 5.84], [5.586, 10.75, 8.812], [7.416, 5.437, 0.085], [9.941, 10.486, 4.253], [5.604, 2.644, 0.388]], "Zn": [[2.053, 10.799, 7.405], [0.982, 1.904, 2.002], [1.374, 6.633, 0.816], [5.732, 8.864, 0.678], [5.698, 4.446, 7.984], [10.237, 5.553, 5.384], [0.251, 9.369, 9.802], [7.444, 4.618, 3.172], [10.023, 6.452, 2.67], [2.839, 3.756, 9.741], [3.677, 2.115, 3.23], [1.809, 4.957, 3.544], [9.834, 9.52, 1.546], [9.412, 2.625, 3.208], [9.057, 1.202, 0.044], [2.696, 0.82, 10.179], [8.548, 1.616, 7.406], [9.85, 8.294, 6.761], [4.222, 6.982, 3.973], [8.268, 8.824, 9.648], [3.436, 2.481, 6.998]]}}, "structure_relaxed_by_dft": {"cubic_cell_side_angstrom": 10.817, "positions_angstrom": {"O": [[9.949, 8.168, 8.661], [2.861, 7.084, 8.296], [1.972, 9.934, 9.113], [10.504, 2.357, 6.717], [3.661, 5.445, 3.004], [1.028, 3.357, 10.374], [6.05, 7.27, 4.315], [6.197, 4.339, 1.588], [7.887, 6.829, 9.604], [5.34, 9.256, 5.947], [7.49, 2.512, 3.551], [2.191, 1.208, 5.89], [4.657, 1.295, 9.955], [0.13, 9.421, 5.65], [8.36, 9.115, 4.326], [9.538, 10.112, 10.602], [2.085, 1.854, 8.563], [6.545, 4.608, 4.94], [6.081, 6.88, 1.134], [0.474, 4.773, 8.104], [1.988, 2.961, 3.288], [3.548, 4.23, 7.971], [6.06, 4.241, 9.865], [3.862, 9.349, 0.666], [6.19, 0.5, 4.682], [0.428, 9.541, 2.897], [10.75, 6.151, 10.423], [8.924, 7.8, 1.741], [7.262, 1.575, 0.694], [0.701, 5.217, 1.902], [8.937, 4.37, 9.811], [4.604, 8.912, 8.745], [7.874, 8.148, 6.683], [5.135, 1.674, 2.129], [0.589, 6.595, 4.033], [7.202, 0.038, 7.692], [6.351, 9.533, 2.377], [1.954, 4.278, 5.613], [4.326, 0.635, 7.319], [3.329, 0.107, 3.505], [10.282, 3.916, 4.337], [6.8, 2.863, 7.187], [8.826, 0.217, 2.549], [10.034, 2.492, 1.335], [8.712, 5.046, 1.628], [3.209, 6.742, 5.696], [8.882, 5.66, 6.872], [0.62, 6.921, 6.556], [1.909, 0.564, 1.041], [6.696, 9.78, 10.163], [8.759, 0.491, 5.701], [2.814, 8.237, 3.414], [3.241, 6.482, 0.084], [9.534, 1.669, 9.069], [1.402, 8.514, 0.484], [3.811, 3.677, 0.537], [8.433, 6.296, 4.073], [2.818, 9.307, 6.192], [4.417, 2.328, 5.145], [0.049, 1.334, 3.816], [5.666, 6.297, 7.157]], "Sn": [[2.09, 5.569, 7.126], [10.348, 4.328, 0.518], [3.024, 8.318, 9.948], [7.27, 9.922, 5.89], [4.311, 7.873, 7.019], [6.861, 0.688, 2.566], [1.545, 8.068, 5.026], [4.072, 0.06, 5.349], [7.415, 7.918, 3.013], [9.655, 6.071, 8.743], [2.376, 9.727, 2.106], [0.884, 2.622, 5.117], [0.263, 2.767, 8.562], [6.388, 2.626, 5.272], [4.494, 5.467, 1.257], [7.227, 6.346, 5.835], [5.576, 10.736, 8.797], [7.402, 5.415, 0.086], [9.926, 10.466, 4.24], [5.587, 2.637, 0.389]], "Zn": [[2.002, 10.781, 7.378], [0.982, 1.907, 1.987], [1.374, 6.62, 0.819], [5.722, 8.85, 0.674], [5.672, 4.436, 7.966], [10.211, 5.543, 5.367], [0.246, 9.349, 9.783], [7.444, 4.604, 3.175], [10.012, 6.436, 2.67], [2.825, 3.762, 9.731], [3.664, 2.12, 3.229], [1.817, 4.957, 3.54], [9.829, 9.498, 1.539], [9.393, 2.603, 3.198], [9.04, 1.191, 0.048], [2.686, 0.812, 10.148], [8.54, 1.61, 7.387], [9.842, 8.287, 6.751], [4.225, 6.977, 3.972], [8.255, 8.803, 9.641], [3.42, 2.475, 6.992]]}}, "run_times": ["r²SCAN response to a field in our DFT code, 4 runs (99 to 102 atoms): 26 to 38 s each on one H100."]}